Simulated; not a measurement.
{"formula": "MgCdTe2", "space_group": "I-42d", "property": "electric field gradients and quadrupole couplings", "method": {"name": "r²SCAN+rVV10", "program": "dft", "known_error": "In our tests on 74 crystals, 83 quadrupole couplings of various elements lay typically 10% from the measured ones, and within 25% four times in five, though small ones can be far off."}, "notes": ["The gradients are for atoms at rest. Vzz is the tensor's principal value of largest size. A coupling is the size of eQVzz/h, for the isotope's tabulated quadrupole moment Q (Stone, IAEA, INDC(NDS)-0833, 2021).", "Spin–orbit coupling is left out, which can move the gradients at and beside Te. In our tests it moved some heavy elements' by next to nothing, and Bi's in Bi₂Se₃ by over half.", "The remaining notes are on the crystal's structure and ground state.", "The gap in r²SCAN+rVV10 is typically 20 to 30% too narrow, by our tests.", "With spin–orbit coupling a gap in r²SCAN+rVV10 is usually too narrow, so it needn't be nearer the real one than the gap without."], "caution": "Some of these results are doubtful; see the notes after them.", "values": {"sites": {"Mg": {"Vzz_1e21_V_per_m2": -0.054, "asymmetry": 0.0, "Vzz_axis": "along c", "isotope": "25Mg", "quadrupole_coupling_size_MHz": 0.26, "highest_NQR_line_MHz": 0.078}, "Cd": {"Vzz_1e21_V_per_m2": 0.18, "asymmetry": 0.0}, "Te": {"Vzz_1e21_V_per_m2": -9.79, "asymmetry": 0.91}}}, "structure": {"cell": {"a": 6.471, "c": 12.977}, "sites": [["Mg", "4a", 0, 0, 0], ["Cd", "4b", 0, 0, 0.5], ["Te", "8d", 0.2441, 0.25, 0.125]], "relaxed_in": "r²SCAN+rVV10", "starting_structure": "a calculated one from the Materials Project"}, "ground_state": {"method": "r²SCAN+rVV10", "program": "dft", "energy_above_hull_meV_per_atom": 3, "magnetic_order": "none"}, "notes_on_the_results": {"notes": ["Where the asymmetry is near 1, Vzz's sign and axis say little."]}, "run_times": {"this_property": ["r²SCAN+rVV10 single point with electric field gradients (8 atoms, 147 k-points): 23 s on 4 vCPUs (AMD EPYC)."]}}